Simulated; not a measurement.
{"formula": "Mg2Ni5ZnB2", "space_group": "P4/mbm", "property": "electric field gradients and quadrupole couplings", "method": {"name": "r²SCAN", "program": "our DFT code", "known_error": "In our tests on 74 crystals, 83 quadrupole couplings of various elements lay typically 10% from the measured ones, and within 25% four times in five, though small ones can be far off."}, "notes": ["The gradients are for atoms at rest. Vzz is the tensor's principal value of largest size. A coupling is the size of eQVzz/h, for the isotope's tabulated quadrupole moment Q (Stone, IAEA, INDC(NDS)-0833, 2021). A site's number counts its element's sites in the structure's order."], "caution": "Some of these results are doubtful; see the notes after them.", "values": {"sites": {"Mg": {"Vzz_1e21_V_per_m2": -0.41, "asymmetry": 0.7, "isotope": "25Mg", "quadrupole_coupling_size_MHz": 1.99, "highest_NQR_line_MHz": 0.553}, "Ni1": {"Vzz_1e21_V_per_m2": -3.18, "asymmetry": 0.92, "isotope": "61Ni", "quadrupole_coupling_size_MHz": 12.4, "highest_NQR_line_MHz": 7.03}, "Ni2": {"Vzz_1e21_V_per_m2": 1.43, "asymmetry": 0.51, "isotope": "61Ni", "quadrupole_coupling_size_MHz": 5.58, "highest_NQR_line_MHz": 2.91}, "Zn": {"Vzz_1e21_V_per_m2": 0.34, "asymmetry": 0.0, "isotope": "67Zn", "quadrupole_coupling_size_MHz": 1.0, "highest_NQR_line_MHz": 0.301}, "B": {"Vzz_1e21_V_per_m2": -0.52, "asymmetry": 0.52, "Vzz_axis": "along c", "isotope": "11B", "quadrupole_coupling_size_MHz": 0.515, "highest_NQR_line_MHz": 0.269}}}, "structure": {"cell": {"a": 8.625, "c": 2.913}, "sites": [["Mg", "4g", 0.1763, 0.6763, 0], ["Ni", "2c", 0, 0.5, 0.5], ["Ni", "8j", 0.0701, 0.2226, 0.5], ["Zn", "2a", 0, 0, 0], ["B", "4g", 0.3782, 0.8782, 0]], "relaxed_in": "r²SCAN", "starting_structure": "a calculated one from the Alexandria database"}, "ground_state": {"method": "r²SCAN", "program": "our DFT code", "energy_above_hull_meV_per_atom": 0, "magnetic_order": "none"}, "notes_on_the_results": {"notes": ["By Löwdin's projections, B's p orbital along the axis of Vzz holds 1.00 electrons, and the two across it 1.02 each on average. These counts move charge from anions to cations, so they compare only between sites with like neighbours, and to about 0.03 electron. In our tests an imbalance of under 0.2 electron followed the gradient poorly.", "The gradient at Ni1 and Ni2 is less sure than the known error says. In our repeats of gradients over 0.3 × 10²¹ V/m² that passed our other checks, our DFT code's and VASP's sizes differed by over a quarter at 17 of 48 sites of Ni and 12 of 44 of Ir, against 4% of all others.", "At Mg, Ni1, Ni2 and Zn, a coarser mesh of k-points may change the gradient by up to a quarter, or by 0.04 × 10²¹ V/m² where it is small.", "Where the asymmetry is near 1, Vzz's sign and axis say little."]}, "run_times": {"this_property": ["Our DFT code, r²SCAN single point with electric field gradients (20 atoms, 864 k-points): 18 s on 16 vCPUs (AMD EPYC).", "Our DFT code, r²SCAN single point with electric field gradients (20 atoms, 384 k-points): 58 s on 4 vCPUs (Intel Xeon).", "Our DFT code, r²SCAN single point (20 atoms, 384 k-points): 92 s on 4 vCPUs (Intel Xeon).", "Together these used 15 vCPU-minutes."]}}